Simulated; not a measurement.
{"formula": "C4H6ClN3Zn", "space_group": "P2_1/c", "property": "effective masses", "method": {"name": "r²SCAN+rVV10 without spin–orbit coupling or phonons, as the bare bands' conductivity masses, averaged over each edge's carriers at 300 K", "program": "The DFT code and BoltzTraP2 26.3.1"}, "notes": ["The layers lie in the bc plane.", "A carrier's mass is the harmonic mean over directions.", "The distance to the next band is the least at one k-point, among the states within 0.1 eV of the edge.", "A density-of-states mass gives the effective density of states at 300 K, and can lie under the conductivity mass where a band isn't parabolic.", "Coordinates of k are in the reciprocal axes of the conventional cell.", "The remaining notes are on the crystal's structure and ground state.", "The gap in r²SCAN+rVV10 is typically 20 to 30% too narrow, by our tests."], "caution": "Some of these results are doubtful; see the notes after them.", "values": {"electron_mass_mₑ": 4.0, "electron_masses_by_direction_mₑ": {"at 5° from [101]": 2.4, "along b": 4.4, "at 21° from [10−1]": 11}, "electron_mass_within_layers_mₑ": 3.7, "electron_density_of_states_mass_mₑ": 4.0, "effective_density_of_conduction_states_at_300_K_per_cm3": 2e+20, "conduction_bottom_at": "zone-boundary point k = (0.5, 0, 0)", "distance_to_the_next_conduction_band_eV": 0.0, "hole_mass_mₑ": 13, "hole_masses_by_direction_mₑ": {"along c": 5.0, "normal to the bc plane": 49, "along b": 49}, "hole_mass_within_layers_mₑ": 9.2, "hole_density_of_states_mass_mₑ": 10, "effective_density_of_valence_states_at_300_K_per_cm3": 8.4e+20, "valence_top_at": "zone-boundary point k = (0.5, 0, 0)", "distance_to_the_next_valence_band_eV": 0.0}, "structure": {"cell": {"a": 7.356, "b": 9.218, "c": 9.758, "beta": 99.49}, "sites": [["Zn", "4e", 0.1945, 0.0575, 0.139], ["C", "4e", 0.0156, 0.6964, 0.7566], ["C", "4e", 0.1547, 0.6951, 0.8849], ["C", "4e", 0.2158, 0.2507, 0.8985], ["C", "4e", 0.3801, 0.1786, 0.4774], ["N", "4e", 0.0182, 0.6062, 0.6513], ["N", "4e", 0.1289, 0.2112, 0.2703], ["N", "4e", 0.1298, 0.1411, 0.9479], ["H", "4e", 0.2058, 0.6954, 0.4114], ["H", "4e", 0.097, 0.6526, 0.9731], ["H", "4e", 0.2714, 0.6284, 0.8686], ["H", "4e", 0.3432, 0.0788, 0.5266], ["H", "4e", 0.4457, 0.2511, 0.5589], ["H", "4e", 0.477, 0.1516, 0.4081], ["Cl", "4e", 0.4845, 0.5144, 0.6896]], "relaxed_in": "r²SCAN+rVV10", "starting_structure": "a measured one from the Crystallography Open Database"}, "ground_state": {"method": "r²SCAN+rVV10", "program": "dft", "energy_above_hull_meV_per_atom": 124, "magnetic_order": "none"}, "notes_on_the_results": {"on_the_method": {"known_error": "We have no test on bands as narrow as its electrons' and holes', whose masses depend strongly on the functional, and whose real carriers often hop as small polarons."}}, "run_times": {"this_property": ["r²SCAN+rVV10 single point with band energies, 5 runs (60 atoms, 16 k-points): from 17 s (bands at 32 k-points) to 71 s (bands at 320 k-points) on 16 vCPUs (AMD EPYC), summing to 3.9 min.", "BoltzTraP2, band interpolation and Boltzmann transport (60 atoms, 15 bands, 270 irreducible k-points): 4 s on 4 vCPUs (AMD EPYC).", "Together these used 63 vCPU-minutes."]}}